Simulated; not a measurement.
{"formula": "SrIrPdSn2", "space_group": "P4/nmm", "property": "Bader charges", "method": {"name": "r²SCAN, with Bader's analysis of the density", "program": "our DFT code", "known_error": "In our tests on over 100 crystals, our DFT code's and VASP's mean charges of an element differed by 0.01 e in the median, and by about 0.3 e at most, in perchlorates, where our DFT code's match a calculation with all the electrons."}, "notes": ["Sites are numbered by element in the order of the structure's list, and are given only where an element's atoms differ by 0.05 e or more.", "A Bader charge is not an oxidation state: in a salt it's usually smaller, and in an alloy it also counts how the atoms share the space.", "Our own script averages the atoms' charges, and gives any maximum of the density on a bond between two like atoms of a non-metal or metalloid to those atoms.", "Electrons between the atoms, as in an electride, count as an atom's unless the density has a maximum there.", "The values leave out spin–orbit coupling."], "values": {"mean_charges_e": {"Sr": 1.44, "Ir": -1.46, "Pd": -0.77, "Sn": 0.39}, "charges_of_unlike_sites_e": {"Sn1": 0.48, "Sn2": 0.3}, "mean_basin_volumes_Å3": {"Sr": 19.1, "Ir": 28.4, "Pd": 23.2, "Sn": 21.9}}, "structure": {"origin_choice": 2, "cell": {"a": 4.713, "c": 10.296}, "sites": [["Sr", "2c", 0.25, 0.25, 0.2457], ["Ir", "2c", 0.25, 0.25, 0.6258], ["Pd", "2a", 0.75, 0.25, 0], ["Sn", "2b", 0.75, 0.25, 0.5], ["Sn", "2c", 0.25, 0.25, 0.8774]], "relaxed_in": "r²SCAN", "starting_structure": "a calculated one from the Open Quantum Materials Database"}, "ground_state": {"method": "r²SCAN", "program": "our DFT code", "energy_above_hull_meV_per_atom": 0, "magnetic_order": "none"}, "run_times": {"this_property": ["Our DFT code, r²SCAN single point with Bader charges (10 atoms, 384 k-points): 28 s on 4 vCPUs (AMD EPYC)."]}}